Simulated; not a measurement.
{"formula": "CaBi2MnO6", "space_group": "R3", "property": "electric field gradients and quadrupole couplings", "method": {"name": "r²SCAN+U (U = 1.7 eV on Mn)", "program": "dft", "known_error": "In our tests on 74 crystals, none a known magnet or with a U, 83 quadrupole couplings lay typically 10% from the measured ones, but small ones can be far off, and in four salts with nearly degenerate d orbitals Fe's Mössbauer splittings were mostly 1.6 to 3 times too large."}, "notes": ["The gradients are for atoms at rest. Vzz is the tensor's principal value of largest size. A coupling is the size of eQVzz/h, for the isotope's tabulated quadrupole moment Q (Stone, IAEA, INDC(NDS)-0833, 2021, and for Bi arXiv:2503.19488). A site's number counts its element's sites in the structure's order. The gradients are calculated with harder PAW data than usual, which can change the gradients at elements other than Bi by about a tenth.", "Spin–orbit coupling is left out, which can move the gradients at and beside Bi. In our tests it moved some heavy elements' by next to nothing, and Bi's in Bi₂Se₃ by over half.", "The gradients are those of the magnetic state, whose order, uneven filling of the orbitals or slight distortion can give a site a gradient or an asymmetry that the structure's symmetry forbids. Where it makes a site's atoms differ, the largest is given. An NQR line leaves out the hyperfine field of that order, which would split it.", "The remaining notes are on the crystal's structure and ground state.", "In our tests on oxides, the gap in r²SCAN with a U missed measured ones by 0.5 eV on average, and was about as often too wide as too narrow.", "With spin–orbit coupling a gap in r²SCAN+U is usually too narrow, so it needn't be nearer the real one than the gap without.", "r²SCAN+U can choose the wrong magnetic order, or give one to a crystal that really has none."], "structure": {"cell": {"a": 5.716, "c": 14.227}, "sites": [["Ca", "3a", 0, 0, 0], ["Bi", "3a", 0, 0, 0.2208], ["Bi", "3a", 0, 0, 0.7238], ["Mn", "3a", 0, 0, 0.5131], ["O", "9b", 0.0482, 0.77, 0.5992], ["O", "9b", 0.0914, 0.3421, 0.1113]], "relaxed_in": "r²SCAN+U (U = 1.7 eV on Mn)", "starting_structure": "a calculated one from the Alexandria database"}, "values": {"sites": {"Ca": {"Vzz_1e21_V_per_m2": 1.81, "asymmetry": 0.0, "isotope": "43Ca", "quadrupole_coupling_size_MHz": 1.78, "highest_NQR_line_MHz": 0.382}, "Bi1": {"Vzz_1e21_V_per_m2": -15.3, "asymmetry": 0.01, "Vzz_axis": "along c", "isotope": "209Bi", "quadrupole_coupling_size_MHz": 156, "highest_NQR_line_MHz": 26.0}, "Bi2": {"Vzz_1e21_V_per_m2": -27.9, "asymmetry": 0.0, "Vzz_axis": "along c", "isotope": "209Bi", "quadrupole_coupling_size_MHz": 284, "highest_NQR_line_MHz": 47.4}, "Mn": {"Vzz_1e21_V_per_m2": 0.59, "asymmetry": 0.03, "isotope": "55Mn", "quadrupole_coupling_size_MHz": 4.67, "highest_NQR_line_MHz": 1.4}, "O1": {"Vzz_1e21_V_per_m2": -5.75, "asymmetry": 0.41, "isotope": "17O", "quadrupole_coupling_size_MHz": 3.56, "highest_NQR_line_MHz": 1.03}, "O2": {"Vzz_1e21_V_per_m2": -5.36, "asymmetry": 0.61, "isotope": "17O", "quadrupole_coupling_size_MHz": 3.32, "highest_NQR_line_MHz": 0.936}}}, "ground_state": {"method": "r²SCAN+U", "program": "dft", "energy_above_hull_meV_per_atom": 68, "magnetic_order": "antiferromagnetic"}, "notes_on_the_results": {"notes": ["By Löwdin's projections, Bi1's p orbital along the axis of Vzz holds 0.58 electrons, and the two across it 0.53 each on average; Bi2's p orbital along the axis of Vzz holds 0.59 electrons, and the two across it 0.53 each on average. These counts move charge from anions to cations, so they compare only between sites with like neighbours, and to about 0.03 electron. In our tests an imbalance of under 0.2 electron followed the gradient poorly."]}, "run_times": {"this_property": ["r²SCAN+U single point with electric field gradients (20 atoms, 162 k-points, spin-polarised, 800 eV cutoff): 3.6 min on 16 vCPUs (AMD EPYC).", "r²SCAN+U single point (20 atoms, 162 k-points, spin-polarised): 1.9 min on 16 vCPUs (AMD EPYC).", "Together these used 87 vCPU-minutes."]}}